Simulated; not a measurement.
{"formula": "Al7BN8", "space_group": "Cm", "property": "point defect", "of": {"defect": "Sb on Al's site", "site": ["Al", "4b", 0.3422, 0.2446, 0.1726]}, "method": {"name": "r²SCAN supercell at one k-point, searched from several starting structures in PBEsol, corrected for its size, and set against HSE06's band edges, with the energies of the states that are stable or nearly so from a larger supercell of 240 atoms", "program": "VASP 6.6.1, with our DFT code for the band edges and the permittivity, and pydefect 0.10.1 for the correction", "known_error": "This sort of defect wasn't checked systematically, but donors' levels deeper than 0.1 eV were 0.4 eV from measured ones on average, and anion vacancies' 0.6 eV; formation energies were 0.5 eV off for Schottky and Frenkel pairs, nearly all in halides, and a like calculation of neutral oxygen vacancies was 0.8 eV off; those tests had no larger supercell."}, "notes": ["The remaining notes are on the crystal's structure and ground state.", "The gap in r²SCAN is typically 20 to 30% too narrow, by our tests."], "caution": "Some of these results are doubtful; see the notes after them.", "structure": {"cell": {"a": 9.765, "b": 6.091, "c": 7.182, "beta": 132.7}, "sites": [["Al", "2a", 0, 0, 0], ["Al", "2a", 0.0951, 0, 0.6771], ["Al", "2a", 0.5158, 0, 0.004], ["Al", "4b", 0.2637, 0.2519, 0.5113], ["Al", "4b", 0.3422, 0.2446, 0.1726], ["B", "2a", 0.5887, 0, 0.6741], ["N", "2a", 0.3235, 0, 0.0039], ["N", "2a", 0.4203, 0, 0.6709], ["N", "2a", 0.7938, 0, 0.9766], ["N", "2a", 0.9055, 0, 0.6749], ["N", "4b", 0.0727, 0.2707, 0.5221], ["N", "4b", 0.1504, 0.2458, 0.1743]], "relaxed_in": "r²SCAN", "starting_structure": "an ordered model of a disordered alloy, made by putting other elements into a structure from the Materials Project or the Crystallography Open Database and relaxing it with the learned potential PET-OMat"}, "values": {"host_band_gap_eV": 5.09, "stable_charges": [2, 1, 0, -2], "transition_levels": [{"charges": "+2/+1", "above_valence_band_eV": 2.77, "below_conduction_band_eV": 2.31}, {"charges": "+1/0", "above_valence_band_eV": 2.97, "below_conduction_band_eV": 2.12}, {"charges": "0/-2", "above_valence_band_eV": 4.54, "below_conduction_band_eV": 0.54}], "formation_energy_with_fermi_level_at_valence_band_top_eV": {"+2": -1.32, "+1": 1.45, "0": 4.42, "-1": 9.16, "-2": 13.51, "-3": 19.0, "-4": 24.29}, "formation_energy_with_fermi_level_in_mid_gap_eV": 3.76, "growth_for_these_energies": {"favours_the_defect": "most", "chemical_potentials_from_elements_at_0_K_eV": {"Sb": 0.0, "Al": -2.23}, "in_equilibrium_with": ["the phases into which the crystal would decompose, in its place", "N₂ gas at 1000 K and 1 bar", "elemental Sb", "solid AlN from the Materials Project"]}, "unpaired_electrons": {"+2": 0, "+1": 1, "0": 0, "-2": 0}, "capture_of_a_carrier": {"charge_before": 1, "captures": "hole", "zero_phonon_line_eV": 2.77, "relaxation_energy_eV": 1.2, "mean_phonon_energy_meV": 67, "huang_rhys_factor": 17.8, "classical_barrier_to_nonradiative_capture_eV": 0.52, "emission_peak_if_radiative_eV": 1.57, "emission_width_at_300_K_eV": 0.72}}, "ground_state": {"method": "r²SCAN", "program": "our DFT code", "energy_above_hull_meV_per_atom": 136, "magnetic_order": "none"}, "notes_on_the_results": {"notes": ["Charges from +2 to −4 were calculated, in a supercell of 96 atoms whose images lie 9.8 Å apart. There, at one mean-value k-point, away from Γ, VASP relaxed 99 defect structures with PBEsol, and then, with r²SCAN, the best at each charge that the defect held. A relaxation stops, often at its first step in the second functional, once it is predicted to gain under 4 meV more in the first or 8 meV in the second, and that gain is counted. One that runs out of steps may have up to 50 meV left. The size correction (after Kumagai and Oba) uses a static permittivity of 8.9 to 9.6 by axis. Each of three sites of Al had its own search through the charges. The numbers here are for the site Al5, on which the defect costs least in r²SCAN, to within 0.05 eV, at a charge of 0. Of the five sites that Al has, only three were calculated.", "Aligned by the mean electrostatic potential, HSE06's valence-band top lies 0.67 eV below r²SCAN's, and its conduction-band bottom 0.06 eV above r²SCAN's, whose gap is 4.35 eV with the supercell's settings. Unless it is said below, a deep level stays put while those edges move, so its depth changes by that edge's shift.", "With r²SCAN, VASP also relaxed the states that are stable or nearly so in a larger supercell, of 240 atoms whose images lie 14.4 Å apart, and corrected them likewise. That changed their energies by −0.09 eV at +2, −0.04 eV at +1, −0.05 eV at 0, +0.03 eV at −1 and +0.05 eV at −2. The results include those changes, while the structures, the relaxation that follows a capture and any other state's energy are the first cell's. Counting from the valence-band top, the first cell alone gave (+2/+1) at 2.72 eV; (+1/0) at 2.97 eV; (0/−2) at 4.50 eV.", "The level (0/−2) takes more than one electron at once (negative U), and there the charge −1 lies 0.20 eV higher.", "At a charge of +2, it has 4 N at 1.96 to 2.01 Å, where Al had 4 N at 1.85 to 1.93 Å. At a charge of +1, with one unpaired electron and 76% of the atoms' spin on two N and one Sb, it has 4 N at 2.02 to 2.11 Å, where Al had 4 N at 1.85 to 1.93 Å. At a charge of 0, it has 4 N at 2.07 to 2.14 Å, where Al had 4 N at 1.85 to 1.93 Å, and lies 0.3 Å off the site. At a charge of −2, it has 3 N at 2.15 to 2.19 Å, where Al had 4 N at 1.85 to 1.93 Å (of which 1 N is now 2.84 Å away), and lies 0.4 Å off the site, and one N atom has moved 0.8 Å away from the defect's site.", "These energies put the crystal 136 meV per atom above its competing phases of other formulas, so it is taken as level with them, which narrows the chemical potentials' range or fixes them.", "At a charge of +1 the defect can capture a hole from the valence-band top, which frees 2.77 eV. The atoms then move, by 2.3 amu^½ Å in mass-weighted distance, and give 1.20 eV to phonons, so the emission peaks at 1.57 eV. Of that relaxation, 0.23 eV is the correction for the cell's size, mostly for the ions' polarisation beyond it. The motion and its forces are only those within the cell. By the forces that set off that motion, the phonons' mean energy is 67 meV, and so the Huang–Rhys factor is 18. That makes the band 0.67 eV wide at half its height in the cold, and 0.72 eV at 300 K. The two states' parabolas cross 0.52 eV up, which is the classical barrier to capture without light. Any error in HSE06's gap passes into these energies. Stiff modes rule the phonons' mean energy, so the Huang–Rhys factor is a lower bound. In our tests in GaN, this method's emission peaks were 0.15 to 0.9 eV too low.", "The levels on the other sites are only for information, and are from r²SCAN's energies in the first supercell, counted from HSE06's valence-band top. On Al4 it costs 0.16 eV more in mid-gap, and has (+2/+1) at 2.82 eV; (+1/0) at 3.02 eV; (0/−1) at 4.60 eV; (−1/−2) at 4.94 eV. On Al3 it costs 0.35 eV more in mid-gap, and has (+2/0) at 2.96 eV; (0/−2) at 4.89 eV.", "N₂ is taken as no richer than at 1000 K and 1 bar, and all else is at 0 K. With the Fermi level less than 0.66 eV above the valence-band top its energy is below zero, so it would form until it had pushed the Fermi level back. No growth is in equilibrium with so unstable a crystal. Its own atoms' chemical potentials are on average 0.14 eV higher than those that are used, and one element's may be many times that, which would shift the formation energies, but not the levels.", "The size correction reaches 1.7 eV in the first supercell, so the energy at a charge of −4 is less sure. The charge +1 is stable by only 0.10 eV, which is within this method's error, so it may not be stable at all. Only the nearest neighbours are listed, so longer bonds may be left out. An element's sites are numbered in the order in which the structure lists them. HSE06 often makes so wide a gap too narrow, by a few tenths of an eV or, in the widest, by over 2 eV, so levels may lie further from one edge or both than is given, and one just inside the true gap may be missed. The edges' error also passes into the formation energies of charged states, and of those with a shallow or localised carrier.", "The functionals r²SCAN, HSE06 and DD-RSH-CAM agree that this defect can turn positive (a donor level) or negative (an acceptor level), but not on its charges: in r²SCAN and HSE06 it is stable at a charge of +2, +1, 0 and −2; in DD-RSH-CAM at +2, +1, 0, −2 and −4. A level counts here however deep it is, and needn't dope the crystal. Of the levels that can be compared, (0/−2) differs most: r²SCAN, HSE06 and DD-RSH-CAM put it 89%, 88% and 84% of the way up their gaps, and differ by 5% of the gap. These results aren't independent: each hybrid starts from r²SCAN's structures and spins and tries no other charge, and r²SCAN takes HSE06's band edges.", "Across a series of dopants on Al's site in this crystal, r²SCAN, HSE06 and DD-RSH-CAM agree on the trend of the levels that all three give as values. Among 6 dopants, 19 pairs of those levels have the same charges and lie at least 5% of the gap apart in some functional, and all three put 19 of these pairs in the same order. That leaves out any level that one of them doesn't settle, on which they may agree less. On whether a dopant can turn positive, negative, both or neither anywhere in the gap, they agree for 6 of the 6 whose stable charges all three give."]}, "run_times": {"this_property": ["Our DFT code, r²SCAN single point (16 atoms, 4×4×4 k-mesh): 10 s on 4 vCPUs (AMD EPYC).", "Our DFT code, HSE06 single point (16 atoms, 32 k-points): 18 s on 16 vCPUs (AMD EPYC).", "Our DFT code, r²SCAN single point with band energies (16 atoms, 108 k-points, bands at 4 k-points): 11 s on 4 vCPUs (AMD EPYC).", "Our DFT code, r²SCAN DFPT Γ-point phonons, permittivity and Born charges with their ground state (16 atoms, 4×4×4 k-mesh, further k-points of its own for the field's response): 24 s on 16 vCPUs (AMD EPYC).", "pydefect, finite-size charge corrections, 96 runs: 1 to 4 s each on 4 vCPUs, summing to 3.6 min.", "Its runs, timed or not, include those on the perfect crystal, and any on an element, but not those behind its hull of competing phases."]}}